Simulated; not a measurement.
{"formula": "TiTaMnFe", "space_group": "P4mm", "property": "plasma frequency and Fermi velocity", "method": {"name": "r²SCAN", "program": "The DFT code and BoltzTraP2 26.3.1", "known_error": "In our tests on 28 metals, its plasma frequencies missed the measured ones by 13% in the median and were mostly too high, most of all in the magnets Fe and FeSn, at 1.7 and 2.6 times the measured."}, "notes": ["BoltzTraP2 interpolated the bands from 354 irreducible k-points. The sums over the Fermi surface are at 300 K, without spin–orbit coupling. The plasma frequency is Drude's, unscreened. All electrons are taken to have one mean free path λ, which isn't calculated. Correlations that make electrons heavier are left out.", "These are the figures of the magnetic order that is given, and can change much with that order.", "The remaining notes are on the crystal's structure and ground state.", "r²SCAN puts the magnetic metals Cr, Fe and Co too low in energy beside many of their compounds, so one that has been made can seem unstable, most of all where that element is among its competing phases."], "caution": "The crystal's structure or ground state is in some doubt; see the notes after the results.", "structure": {"cell": {"a": 3.008, "c": 5.976}, "sites": [["Ti", "1a", 0, 0, 0], ["Ta", "1a", 0, 0, 0.4958], ["Mn", "1b", 0.5, 0.5, 0.2468], ["Fe", "1b", 0.5, 0.5, 0.7499]], "relaxed_in": "r²SCAN", "starting_structure": "a calculated one from the Alexandria database"}, "values": {"plasma_frequency_eV": 3.21, "rms_fermi_velocity_1e5_m_per_s": 4.4, "resistivity_times_mean_free_path_1e-16_ohm_m2": 23.0, "lowest_plasma_frequency_eV": 2.66, "highest_plasma_frequency_eV": 3.45, "resistivity_times_mean_free_path_along_best_axis_1e-16_ohm_m2": 19.7, "resistivity_times_mean_free_path_along_worst_axis_1e-16_ohm_m2": 34.5, "spin_polarisation_of_current_percent": -5}, "ground_state": {"method": "r²SCAN", "program": "dft", "energy_above_hull_meV_per_atom": 35, "magnetic_order": "ferrimagnetic", "kind_of_order_is_decided_in_this_method": false}, "notes_on_the_results": {"notes": ["The plasma frequency is 3.45 eV in the ab plane and 2.66 along c, with a root mean square of 3.21.", "The resistivity times λ is 19.7 × 10⁻¹⁶ Ω m² in the ab plane and 34.5 along c, with a harmonic mean of 23.0.", "The mean plasma frequency is 2.21 eV for the majority spin and 2.32 eV for the minority spin, which add in squares. In these sums the two spins have 0.18 and 0.09 states per eV and atom, with root-mean-square velocities of 3.74 and 5.44 × 10⁵ m/s. With one relaxation time, the current's spin polarisation is 5%, in favour of the minority spin.", "The remaining notes are on the crystal's structure and ground state.", "The magnetic order is undecided, since the lowest states are too close to rank with confidence. DFT often gives a metal weak moments that the real one lacks, so this one's may not be real."]}, "run_times": {"this_property": ["r²SCAN single point with band energies, 3 runs (4 atoms, 3,888 k-points, spin-polarised): from 15 s (bands at 135 k-points) to 18 s (bands at 320 k-points) on 16 vCPUs (AMD EPYC), summing to 51 s.", "BoltzTraP2, band interpolation and Boltzmann transport, 2 runs (4 atoms, 9 bands): 9 s (354 irreducible k-points) and 10 s (135 irreducible k-points) on 4 vCPUs (AMD EPYC).", "Together these used 15 vCPU-minutes."]}}